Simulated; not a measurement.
{"reaction": "Ag(OtBu) → Ag + OtBu", "what": "Loss of OtBu from (tert-butoxo)silver as a radical, in the gas", "ligands": {"OtBu": "tert-butoxo"}, "about": "Each species is calculated as one uncharged molecule in vacuum, in its lowest form found, whatever its form in a real solid, liquid or vapour. Molecules are chosen to fill series, and some have never been made.", "series": ["Loss of OtBu from M(OtBu) as a radical, in the gas", "Loss of X from AgX as a radical, in the gas"], "method": {"program": "The DFT code, in Gaussian basis sets, with all electrons and scalar relativity (X2C).", "structures": "Shapes, conformers and spins were searched with the learned potential OrbMol-v2. The lowest few of each spin were then relaxed in PBE0-D3(BJ), which also gave the harmonic vibrations. That used x2c-TZVPPall on C and H, and the energies' basis on other atoms.", "energies": "Single points on those structures, each with a search for lower electronic states, in x2c-TZVPPall (quadruple zeta from K on) with added diffuse functions, and with no counterpoise correction. Open shells are unrestricted, and so is a singlet where that lowers it. Each species has the spin that is lowest in ωB97M-V, which is the main method. ωB97M(2) is a double hybrid. Its second-order term can fail badly for a partly filled d shell, above all in the first row.", "CCSD(T)": "On restricted Hartree–Fock orbitals, in x2c-TZVPPall, plus MP2's change on going to x2c-QZVPPall with added diffuse functions. Hf to Hg instead have cc-pwCVTZ-PP and cc-pwCVQZ-PP, with core potentials. The valence is correlated, with any shells just under it, and the rest is frozen. It isn't extrapolated to a complete basis.", "thermal_terms": "An ideal gas at 1 bar, of rigid rotors with PBE0-D3(BJ)'s unscaled harmonic vibrations. The entropy of modes under about 100 cm⁻¹ is damped by Grimme's formula. Only one conformer counts, so entropies and free energies of floppy molecules are rough. All the methods share these terms, and the spin–orbit shift.", "charges_and_bond_orders": "Intrinsic charges and spin populations come from the DFT code's own form of intrinsic atomic orbitals, and bond orders are Wiberg–Mayer indices in similar orbitals.", "spin_orbit_coupling": "Its shift is that of self-consistent two-component PBE0, in a triple-zeta basis with spin–orbit core potentials on heavy atoms. A light degenerate radical has its first-order lowering instead, and a free F, Cl or Br atom has its hydride's shift plus that lowering (an atom's from the DFT code's built-in PBE atom)."}, "check_against_measurements": "This reaction counts as unchecked, as the check had too few cases like it. On 30 measured transition metals' bond enthalpies (nearly all to F, Cl or methyl, and none of them to Zr or Hf), ωB97M-V is off by a mean of 18 kJ/mol (4.8%), and passes the marks that were set beforehand.", "check_of_the_search": "Of 139 random reactions that were searched again, with 2.5 times the effort and other random starts, 0 of 263 species and 2 of 32 saddles came out over 4 kJ/mol lower. The largest fall in a barrier was 41 kJ/mol (13%). The reaction enthalpies moved by a mean of 0.1 kJ/mol (0.04%). That leaves out 1 whose repeat hadn't ended.", "products_less_reactants": {"enthalpy_at_298_K_kJ_per_mol": {"ωB97M-V": 195.4, "PBE0-D3(BJ)": 170.4, "r²SCAN-D4": 183.2, "ωB97M(2)": 195.2, "CCSD(T)": 199.3}, "agreement": "The 5 values agree on its sign. They span 29 kJ/mol, or 15% of ωB97M-V's.", "its_parts_kJ_per_mol": {"ωB97M-V electronic energy": 197.5, "spin–orbit shift": -0.2, "PBE0-D3(BJ) zero-point energy": -4.4, "heating to 298 K": 2.6}, "PBE0-D3(BJ)_entropy_at_298_K_J_per_mol_K": 123, "ωB97M-V_Gibbs_energy_at_1_bar_kJ_per_mol": {"298 K": 159, "500 K": 132, "700 K": 106}, "D3(BJ)_dispersion's_part_of_PBE0's_value_kJ_per_mol": 9.3}, "the_broken_bond_in_PBE0-D3(BJ)": {"ligand": "OtBu", "distances_Å": {"Ag–O": 2.029}, "bond_order": 0.64, "relaxed_force_constant_N_per_m": 191, "ligand's_intrinsic_charge_e": -0.59, "ligand's_Bader_charge_e": -0.55, "electronic_energy_to_part_the_unrelaxed_fragments_kJ_per_mol": 176, "their_relaxation_afterwards_kJ_per_mol": {"the rest": 0, "the ligand": -4}}, "ceilings_on_the_rate": {"method": "A rough ceiling, as no path was searched: the equilibrium constant, times the rate at which the two products would rejoin if every collision of hard spheres 5 Å across did so, and at most kT/h. A barrier to rejoining, a change of spin or the need to line up makes the real rate lower, perhaps by powers of ten. It's the forward rate alone, in the high-pressure limit, so a small molecule at a reactor's pressure can be far slower, and a surface far faster. The rates aren't checked against measurements, and an error of 10 kJ/mol changes one 8-fold at 300 °C. The methods share their entropies, whose error can be tenfold too, and isn't in the spread.", "200 °C": {"log10_of_the_rate_per_s": {"ωB97M-V": -5.2, "PBE0-D3(BJ)": -2.5, "r²SCAN-D4": -3.9, "ωB97M(2)": -5.2, "CCSD(T)": -5.7}, "spread_across_methods_in_powers_of_ten": 3.2, "in_ωB97M-V": {"set_by": "the products' parting", "ΔH_kJ_per_mol": 196, "log10_of_the_prefactor_of_exp(−ΔH/RT)_per_s": 16.3}}, "300 °C": {"log10_of_the_rate_per_s": {"ωB97M-V": -1.5, "PBE0-D3(BJ)": 0.8, "r²SCAN-D4": -0.4, "ωB97M(2)": -1.4, "CCSD(T)": -1.8}, "spread_across_methods_in_powers_of_ten": 2.6, "in_ωB97M-V": {"set_by": "the products' parting", "ΔH_kJ_per_mol": 195, "log10_of_the_prefactor_of_exp(−ΔH/RT)_per_s": 16.3}}, "400 °C": {"log10_of_the_rate_per_s": {"ωB97M-V": 1.2, "PBE0-D3(BJ)": 3.1, "r²SCAN-D4": 2.1, "ωB97M(2)": 1.2, "CCSD(T)": 0.9}, "spread_across_methods_in_powers_of_ten": 2.2, "in_ωB97M-V": {"set_by": "the products' parting", "ΔH_kJ_per_mol": 195, "log10_of_the_prefactor_of_exp(−ΔH/RT)_per_s": 16.3}}}, "species": [{"species": "Ag(OtBu)", "name": "(tert-butoxo)silver", "formula": "C4H9AgO", "spin": "singlet", "spins_tried": ["singlet", "triplet"], "starts_relaxed": {"by the learned potential": 30, "by DFT, until clearly higher": 2}, "in_PBE0-D3(BJ)": {"bonds_to_the_centre": [{"ligand": "OtBu", "count": 1, "distances_Å": {"Ag–O": 2.029}, "bond_order": 0.64, "relaxed_force_constant_N_per_m": 191, "ligand's_intrinsic_charge_e": -0.59}], "centre's_charge_e": {"intrinsic": 0.59, "Bader": 0.55}, "dipole_moment_D": 3.84, "highest_filled_level_eV": -6.28, "orbital_gap_eV": 3.58, "zero_point_energy_kJ_per_mol": 325.6, "entropy_at_298_K_J_per_mol_K": 372, "strongest_harmonic_infrared_bands_[cm⁻¹,km/mol]": [[1218, 71], [1247, 71], [3013, 61], [3092, 95], [3129, 67]], "atoms_Å": "Ag 0.000 0.000 0.000; C -1.581 0.966 -2.779; C -0.453 1.850 -2.252; C -0.745 3.312 -2.603; C 0.870 1.429 -2.888; O -0.382 1.797 -0.861; H -1.374 -0.083 -2.538; H -2.524 1.244 -2.305; H -1.697 1.044 -3.863; H -1.684 3.621 -2.141; H -0.820 3.454 -3.684; H 0.052 3.949 -2.218; H 0.856 1.527 -3.976; H 1.080 0.381 -2.646; H 1.683 2.039 -2.491"}}, {"species": "Ag", "name": "silver atom", "formula": "Ag", "spin": "doublet", "⟨S²⟩_in_ωB97M-V": 0.75, "in_PBE0-D3(BJ)": {"centre's_intrinsic_spin_population": 1.0, "dipole_moment_D": 0.0, "highest_filled_level_eV": -5.29, "orbital_gap_eV": 2.48, "zero_point_energy_kJ_per_mol": 0.0, "entropy_at_298_K_J_per_mol_K": 173, "atoms_Å": "Ag 0.000 0.000 0.000"}}, {"species": "OtBu", "name": "tert-butoxyl radical", "formula": "C4H9O", "smiles": "CC(C)(C)[O]", "spin": "doublet", "⟨S²⟩_in_ωB97M-V": 0.754}], "run_times": ["search over shapes, conformers and spins, with the learned potential OrbMol-v2, 2 runs (14 to 15 atoms): 17 to 43 s each on 4 vCPUs (AMD EPYC, Intel Xeon).", "PBE0-D3(BJ) relaxations and vibrations, in the DFT code (15 atoms): 194 s on 8 vCPUs (AMD EPYC).", "single points in four functionals, with PBE0's charges and bond orders, in the DFT code (15 atoms): 294 s on 8 vCPUs (AMD EPYC).", "PBE0-D3(BJ) relaxations and vibrations, in the DFT code, 2 runs (1 to 14 atoms): 11 to 50 s each on 4 vCPUs (AMD EPYC).", "single points in four functionals, with PBE0's charges and bond orders, in the DFT code, 2 runs (1 to 14 atoms): 19 to 85 s each on 4 vCPUs (AMD EPYC).", "PBE0 single points without and with spin–orbit coupling, in the DFT code, 3 runs (1 to 15 atoms): 4 to 50 s each on 4 vCPUs (AMD EPYC).", "CCSD(T) in a triple-zeta basis, and MP2 in a quadruple-zeta one, in the DFT code, 2 runs (14 to 15 atoms): 158 to 238 s each on 16 vCPUs (AMD EPYC).", "CCSD(T) in a triple-zeta basis, and MP2 in a quadruple-zeta one, in the DFT code (1 atoms): 6 s on 4 vCPUs (AMD EPYC).", "PBE0-D3(BJ) single points of the two unrelaxed fragments, in the DFT code (14 atoms): 14 s on 4 vCPUs (AMD EPYC)."]}